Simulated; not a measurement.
{"material": "bilayer TiTaS₄", "family": "van der Waals bilayers", "design": {"layer": "TiTaS4"}, "joint": "bilayer TiTaS₄", "method": "Two layers in vacuum, at 0 K, with their atoms and lattice relaxed in r²SCAN+rVV10 (PAW, 500 eV, and 700 eV for the lattice). They are also pressed up to 1.2 Å closer and relaxed again, and the lower minimum is kept. Stiffnesses are those between the layers' centres of mass, with each plane of atoms free to move as a whole, and that for shear is the mean of two directions. The parted layers keep the joint's lattice. Where a crystal has two unlike gaps that alternate, only one is calculated. Band gaps are found on a k-mesh, where any spin–orbit shift is r²SCAN's, and any shift to HSE06 is interpolated from a mesh that may be coarser. Energies and forces have no spin–orbit coupling or dipole correction. No other stacking, magnetic order or charge-density wave is sought.", "check_against_measurements": {"summary": "Against the shear modes of few-layer graphene, hBN and 18 stacks of chalcogenides, measured by Raman scattering or pump and probe, the mean shear stiffness was 38% off in a change between two of them, and it met the check's bar only without Bi₂Te₃ (Zhao et al., 2014), which had been set aside beforehand. It was too low in every case, and by 26 to 62% in the tellurides, among them MnBi₂Te₄ (Bartram et al., 2022), the only magnet or ternary, and one crystal's softer direction was threefold off (Froehlicher et al., 2017). Against breathing modes the normal stiffness was too low in 17 of 20 crystals, and most of its error is from Bi₂Te₃ and MnBi₂Te₄, whose measurements others contradict. The gap was 0.15 Å wider on average than 26 bulk crystals' (Crystallography Open Database), or 0.08 Å without the four whose outermost atoms are pnictogens. The work of separation missed its bar, and at 0.19 J/m² off in a change did no better than predicting none.", "properties": {"shear stiffness": {"bar": "met", "least_change_taken_as_resolved": "40%"}, "normal stiffness": {"bar": "missed, with an error in a change of 76% on all 20 crystals, against a bar of 28%, and 104% for predicting no change", "least_change_taken_as_resolved": "80%"}, "gap between the layers": {"bar": "missed, with an error in a change of 0.33 Å, against a bar of 0.15, and 0.64 for predicting no change", "least_change_taken_as_resolved": "0.35 Å"}}, "failed": {"work of separation": "an error in a change of 0.19 J/m², against a bar of 0.10 and 0.19 for predicting no change"}}, "start": "The layers began as they lie in a library's structure of the crystal, which a learned potential had relaxed. The library doesn't list that structure as measured. Their gap began at 3.13 Å. Once relaxed, they were pressed 1.2 Å closer and relaxed again, which led to the same energy, within 0.002 J/m².", "spins": "The calculation has no spin polarisation.", "k_mesh": [16, 9], "values": {"normal_stiffness_GPa_per_nm": 72.4, "breathing_mode_per_cm": 37.0, "breathing_mode_share_of_rigid_motion": 1.0, "shear_stiffness_GPa_per_nm": 23.4, "shear_modes_per_cm": [20.4, 21.7], "gap_between_outermost_nuclei_angstrom": 2.917, "nearest_atoms": "S–S", "nearest_distance_angstrom": 3.51, "work_of_separation_J_per_m2": 0.339, "rigid_pull_angstrom_and_J_per_m2": [[-0.3585, 0.0719], [-0.1785, 0.0147], [0.0015, 0.0], [0.1815, 0.0103], [0.3615, 0.0338], [0.5415, 0.0631], [0.7215, 0.0937], [0.9015, 0.1232], [1.0815, 0.1502]], "one_layer_as_it_lies_in_the_joint": {"method": "r²SCAN+rVV10 without spin–orbit coupling", "band_gap_eV": 0}, "bilayer": {"method": "r²SCAN+rVV10 without spin–orbit coupling", "band_gap_eV": 0}}, "structure_before_relaxing": {"lattice_angstrom": [[3.3803, 0.0, 0.0], [0.0, 5.8726, 0.0], [0.0, 0.0, 25.92]], "symbols": ["Ta", "S", "S", "S", "Ti", "S", "Ta", "S", "S", "S", "Ti", "S"], "positions_angstrom": [[0.0, 0.025, 9.895], [0.0, 1.996, 8.426], [0.0, 3.925, 11.364], [1.69, 1.019, 11.395], [1.69, 2.961, 9.895], [1.69, 4.903, 8.396], [1.69, 2.986, 16.025], [1.69, 4.957, 14.556], [1.69, 1.014, 17.494], [0.0, 3.98, 17.524], [0.0, 0.049, 16.025], [0.0, 1.991, 14.525]], "layer": [0, 0, 0, 0, 0, 0, 1, 1, 1, 1, 1, 1]}, "structure": {"lattice_angstrom": [[3.3837, 0.0, 0.0], [0.0, 5.8717, 0.0], [0.0, 0.0, 25.92]], "symbols": ["Ta", "S", "S", "S", "Ti", "S", "Ta", "S", "S", "S", "Ti", "S"], "positions_angstrom": [[0.0, 0.031, 10.021], [0.0, 1.999, 8.569], [0.0, 3.937, 11.473], [1.692, 1.026, 11.501], [1.692, 2.967, 10.023], [1.692, 4.908, 8.538], [1.692, 2.979, 15.897], [1.692, 4.944, 14.445], [1.692, 1.011, 17.35], [0.0, 3.973, 17.381], [0.0, 0.043, 15.896], [0.0, 1.984, 14.418]], "layer": [0, 0, 0, 0, 0, 0, 1, 1, 1, 1, 1, 1]}, "run_times": ["r²SCAN+rVV10 relaxation of the lattice in the DFT code, 2 runs (12 atoms): 92 to 109 s each on 16 vCPUs (AMD EPYC).", "r²SCAN+rVV10 relaxation (12 atoms): 14 s on 16 vCPUs (AMD EPYC).", "r²SCAN+rVV10 relaxation, 2 runs (6 atoms): 94 to 96 s each on 4 vCPUs (AMD EPYC).", "r²SCAN+rVV10 single points, 6 runs (12 atoms): 85 to 232 s each on 16 vCPUs (AMD EPYC).", "r²SCAN+rVV10 band edges, 2 runs (6 to 12 atoms): 7 to 17 s each on 16 vCPUs (AMD EPYC)."]}